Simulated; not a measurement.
{"formula": "CeNiZn", "space_group": "P-62m", "property": "magnetic moments under pressure", "method": {"name": "r²SCAN, from cells of slightly less and more volume with the shape and atoms relaxed, at 0 K", "program": "dft", "known_error": "In our tests of r²SCAN on three strongly magnetic metals, the net moment's fall with pressure was within 12% of the measured one in two of them, but three times too small in YFe₂, and in 29 crystals whose d ln m/d ln V was 1 or more, another meta-GGA found no magnetic order in half, and typically differed by a factor of two in the rest."}, "notes": ["The remaining notes are on the crystal's structure and ground state.", "r²SCAN leaves the 4f electron of trivalent Ce at the Fermi level, which can make an insulator a metal. A partly filled 4f shell has several states in r²SCAN, and a calculation can end in one that is up to 0.1 eV per atom above the lowest."], "caution": "The crystal's structure or ground state is in some doubt; see the notes after the results.", "values": {"log_moment_slope_with_log_volume": 9.86, "hydrostatic_bulk_modulus_GPa": 83.8}, "structure": {"cell": {"a": 6.994, "c": 3.826}, "sites": [["Ce", "3f", 0.4177, 0, 0], ["Ni", "1a", 0, 0, 0], ["Ni", "2d", "1/3", "2/3", 0.5], ["Zn", "3g", 0.7676, 0, 0.5]], "relaxed_in": "r²SCAN", "starting_structure": "a calculated one from the Materials Project"}, "ground_state": {"method": "r²SCAN", "program": "dft", "energy_above_hull_meV_per_atom": 27, "magnetic_order": "ferromagnetic"}, "notes_on_the_results": {"notes": ["With 2% less and more volume (steps of 0.02 in ln V), and the shape and atoms relaxed, in the same magnetic order, the pressure changes by +1.75 and −1.60 GPa, which is a bulk modulus of 83.8 GPa. Each 1% of volume changes a by 0.47% and c by 0.06%.", "The integral of the spin density's size, which is 0.18 μB per atom, changes by −22.07% when squeezed and by +17.36% when stretched, so d ln m/d ln V is 9.86. The net moment changes by −0.092 and +0.069 μB per formula unit.", "The remaining notes are on the crystal's structure and ground state.", "DFT often gives a metal weak moments that the real one lacks, so this one's may not be real."]}, "run_times": {"this_property": ["r²SCAN relaxation in a fixed cell, 7 runs (9 atoms, 637 k-points, spin-polarised): from 82 s (1 step) to 4.2 min (4 steps) on 16 vCPUs (AMD EPYC), summing to 18 min."]}}